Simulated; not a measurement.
{"formula": "BeTe", "space_group": "P6_3mc", "property": "point defect", "of": {"defect": "N on Te's site"}, "method": {"name": "r²SCAN supercell at one k-point, searched from several starting structures in PBEsol, corrected for its size, and set against HSE06's band edges", "program": "VASP 6.6.1, with our DFT code for the band edges and the permittivity, and pydefect 0.10.1 for the correction", "known_error": "Twenty-four acceptors' levels were 0.26 eV from measured ones on average, and mostly too deep; formation energies were 0.5 eV off for Schottky and Frenkel pairs, nearly all in halides, and a like calculation of neutral oxygen vacancies was 0.8 eV off."}, "notes": ["Charges from +1 to −1 were calculated, in a supercell of 48 atoms whose images lie 10.3 Å apart. There, at one mean-value k-point, away from Γ, VASP relaxed nine defect structures with PBEsol, and then, with r²SCAN, the best at each charge that the defect held. A relaxation stops, often at its first step in the second functional, once it is predicted to gain under 4 meV more in the first or 8 meV in the second, and that gain is counted. One that runs out of steps may have up to 50 meV left. The size correction (after Kumagai and Oba) uses a static permittivity of 7.9 to 8.3 by axis.", "N₂ is taken as no richer than at 1000 K and 1 bar, and all else is at 0 K.", "The remaining notes are on the crystal's structure and ground state.", "The gap in r²SCAN is typically 20 to 30% too narrow, by our tests.", "With spin–orbit coupling a gap in r²SCAN is usually too narrow, so it needn't be nearer the real one than the gap without."], "caution": "Some of these results are doubtful; see the notes after them.", "values": {"host_band_gap_eV": 2.92, "stable_charges": [0, -1], "transition_levels": [{"charges": "0/-1", "above_valence_band_eV": 0.12, "below_conduction_band_eV": 2.8, "kind": "shallow acceptor"}], "formation_energy_with_fermi_level_at_valence_band_top_eV": {"0": 2.93, "-1": 3.05}, "formation_energy_with_fermi_level_in_mid_gap_eV": 1.59, "growth_for_these_energies": {"favours_the_defect": "most", "chemical_potentials_from_elements_at_0_K_eV": {"N": -1.67, "Te": 0.0}, "in_equilibrium_with": ["elemental Te", "solid Be₃N₂ from the Materials Project"]}}, "structure": {"cell": {"a": 3.987, "c": 6.582}, "sites": [["Be", "2b", "1/3", "2/3", 0], ["Te", "2b", "1/3", "2/3", 0.3736]], "relaxed_in": "r²SCAN", "starting_structure": "a calculated one from the Materials Project"}, "ground_state": {"method": "r²SCAN", "program": "our DFT code", "energy_above_hull_meV_per_atom": 6, "magnetic_order": "none"}, "notes_on_the_results": {"notes": ["Aligned by the mean electrostatic potential, HSE06's valence-band top lies 0.28 eV below r²SCAN's, and its conduction-band bottom 0.07 eV above r²SCAN's, whose gap is 2.57 eV with the supercell's settings. These values leave out spin–orbit coupling, which narrows the ground state's gap by 0.29 eV. Unless it is said below, a deep level stays put while those edges move, so its depth changes by that edge's shift.", "The level (0/−1) is shallow: no deeper state of its hole was found by a search that began in PBEsol, and a hydrogen-like model with a calculated band mass of 0.56 free-electron masses binds it by roughly 0.12 eV.", "At a charge of −1, it has 4 Be at 1.71 Å, where Te had 4 Be at 2.45 Å, and 4 Be atoms have moved 0.7 Å towards the defect's site.", "With the Fermi level at the valence-band top, the formation energy is 4.43 eV at a charge of +1. By these runs that charge is never stable, and in a larger cell the defect may not keep it.", "Only the nearest neighbours are listed, so longer bonds may be left out. HSE06 often makes so wide a gap too narrow, by a few tenths of an eV or, in the widest, by over 2 eV, so levels may lie further from one edge or both than is given, and one just inside the true gap may be missed. The edges' error also passes into the formation energies of charged states, and of those with a shallow or localised carrier.", "The remaining notes are on the crystal's structure and ground state.", "The crystal lies 6 meV per atom above another structure of this formula, one from the Materials Project in space group F-43m."]}, "run_times": {"this_property": ["Our DFT code, r²SCAN single point (4 atoms, 144 k-points): 3 s on 4 vCPUs (AMD EPYC).", "Our DFT code, HSE06 single point (4 atoms, 144 k-points): 9 s on 16 vCPUs (AMD EPYC).", "Our DFT code, r²SCAN single point with band energies (4 atoms, 320 k-points, bands at 4 k-points): 8 s on 4 vCPUs (AMD EPYC).", "Our DFT code, r²SCAN DFPT Γ-point phonons, permittivity and Born charges with their ground state (4 atoms, 144 k-points, 600-point k-mesh for the density and further k-points of its own for the field's response): 31 s on 4 vCPUs (AMD EPYC).", "pydefect, finite-size charge corrections, 8 runs: 2 to 3 s each on 4 vCPUs (AMD EPYC), summing to 22 s.", "Its runs, timed or not, include those on the perfect crystal, and any on an element, but not those behind its hull of competing phases."]}}